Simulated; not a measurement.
{"formula": "CaAgF4", "space_group": "I4/mcm", "property": "band gap and magnetic moments under pressure", "method": {"name": "r²SCAN, from cells of slightly less and more volume with the shape and atoms relaxed, at 0 K", "program": "dft", "known_error": "In our tests of r²SCAN on nine mostly stiff crystals without moments, the gap's dE/d ln V was on average 1.0 eV from the measured one and its dE/dP 7 meV per GPa, though a soft crystal's error per GPa can be many times that, and those tests say nothing of a magnet's slopes."}, "notes": ["The remaining notes are on the crystal's structure and ground state.", "r²SCAN can choose the wrong magnetic order, or give one to a crystal that really has none."], "caution": "Some of these results are doubtful; see the notes after them.", "values": {"gap_slope_with_pressure_meV_per_GPa": 5.2, "gap_slope_with_log_volume_eV": -0.42, "least_direct_gap_slope_with_log_volume_eV": -0.39, "log_moment_slope_with_log_volume": 0.06, "hydrostatic_bulk_modulus_GPa": 80.5}, "structure": {"cell": {"a": 5.49, "c": 10.884}, "sites": [["Ag", "4d", 0, 0.5, 0], ["Ca", "4a", 0, 0, 0.25], ["F", "16l", 0.1954, 0.6954, 0.1334]], "relaxed_in": "r²SCAN", "starting_structure": "a calculated one, made by putting other elements into a structure from the Materials Project or the Crystallography Open Database and relaxing it with the learned potential PET-OMat"}, "ground_state": {"method": "r²SCAN", "program": "dft", "energy_above_hull_meV_per_atom": 0, "band_gap_eV": 1.41, "magnetic_order": "antiferromagnetic"}, "notes_on_the_results": {"notes": ["With 2% less and more volume (steps of 0.02 in ln V), and the shape and atoms relaxed, in the same magnetic order, the pressure changes by +1.69 and −1.53 GPa, which is a bulk modulus of 80.5 GPa. Each 1% of volume changes a by 0.38% and c by 0.24%.", "The r²SCAN gap changes by +8 meV when squeezed and by −8 meV when stretched, so dE/d ln V is −0.42 eV and dE/dP is 5.2 meV per GPa.", "The least direct gap changes by +8 meV when squeezed and by −8 meV when stretched, so its dE/d ln V is −0.39 eV and its dE/dP is 4.8 meV per GPa.", "The integral of the spin density's size, which is 0.18 μB per atom, changes by −0.11% when squeezed and by +0.12% when stretched, so d ln m/d ln V is 0.06.", "A slope of under 1 eV in the volume is within the method's error, so even its sign is unsure.", "The remaining notes are on the crystal's structure and ground state.", "Without a U, the gap in r²SCAN of a compound with moments on an open d shell can be several times too narrow."]}, "run_times": {"this_property": ["r²SCAN relaxation in a fixed cell, 5 runs (24 atoms, 128 k-points, spin-polarised): from 14 s (1 step) to 28 s (3 steps) on 16 vCPUs (AMD EPYC), summing to 1.8 min.", "r²SCAN single point with band energies, 3 runs (24 atoms, 128 k-points, bands at 16 k-points, spin-polarised): 11 to 17 s each on 16 vCPUs (AMD EPYC), summing to 41 s.", "Together these used 39 vCPU-minutes."]}}